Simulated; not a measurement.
{"formula": "LaSiP3", "space_group": "P2_1/c", "property": "Seebeck coefficient against doping and temperature", "of": {"carriers": "electrons"}, "method": {"name": "Boltzmann equation at a constant relaxation time, on r²SCAN's bands with spin–orbit coupling", "program": "The DFT code and BoltzTraP2 26.3.1", "known_error": "In our tests on 18 doped crystals with gaps under 1 eV in r²SCAN, it missed 76 measured coefficients by 24 μV/K in the median, and nine in ten by under 100. Our checks add no k-points between the lines that a note describes, so a value can occasionally be off by several times what they show, above all where many bands cross near an edge, as in a supercell."}, "notes": ["Each mass is that of one parabolic band with as many electrons and the same conductivity or Seebeck coefficient. Those are of the electrons alone, and count the undoped crystal's own among them.", "The values without an axis are for grains of all orientations side by side. In so low a symmetry the axes are the conductivity's principal ones, which are found anew at each doping and temperature.", "While one sign of carrier conducts, the coefficient depends on how the relaxation time changes with energy, and not on its length. The second set of values has scattering in proportion to the density of states, which in doped crystals missed measurements by more, nearly always falling short, and sometimes had the wrong sign.", "Doping only moves the Fermi level in the static crystal's bands, which is crude at 10²¹ per cm³. Phonon drag and polarons are left out, and whether the crystal can be so doped or so heated isn't calculated."], "caution": "Some of these results are doubtful; see the notes after them.", "values": {"net_doping_per_cm3": [1e+18, 1e+19, 1e+20, 1e+21], "seebeck_coefficient_microvolt_per_K": {"300 K": [-433, -244, -122, -64], "600 K": [-596, -402, -236, -108], "900 K": [-488, -488, -304, -140]}, "seebeck_coefficient_with_scattering_by_density_of_states_microvolt_per_K": {"300 K": [-372, -181, -24, -26], "600 K": [-470, -275, -98, -32], "900 K": [-484, -352, -167, -50]}, "seebeck_coefficient_by_axis_microvolt_per_K": {"best conducting": {"300 K": [-435, -246, -125, -64], "600 K": [-600, -405, -238, -105], "900 K": [-617, -490, -302, -134]}, "second": {"300 K": [-434, -244, -129, -70], "600 K": [-610, -417, -251, -118], "900 K": [-179, -495, -318, -152]}, "third": {"300 K": [-427, -236, -103, -52], "600 K": [-568, -373, -207, -104], "900 K": [-593, -472, -289, -150]}}, "conductivity_over_relaxation_time_1e18_per_ohm_m_s": {"300 K": [0.054, 0.53, 4.8, 38], "600 K": [0.046, 0.46, 4.3, 35], "900 K": [0.054, 0.38, 3.7, 31]}, "conductivity_over_relaxation_time_by_axis_1e18_per_ohm_m_s": {"best conducting": {"300 K": [0.1, 0.99, 9.2, 76], "600 K": [0.087, 0.87, 8.3, 68], "900 K": [0.094, 0.73, 7.0, 58]}, "second": {"300 K": [0.031, 0.31, 2.8, 25], "600 K": [0.028, 0.28, 2.7, 24], "900 K": [0.047, 0.25, 2.4, 22]}, "third": {"300 K": [0.031, 0.3, 2.5, 13], "600 K": [0.023, 0.23, 2.0, 12], "900 K": [0.022, 0.17, 1.6, 12]}}, "undoped_seebeck_coefficient_microvolt_per_K": {"600 K": -168, "900 K": -124}, "undoped_seebeck_coefficient_with_scattering_by_density_of_states_microvolt_per_K": {"600 K": -682, "900 K": -396}, "undoped_seebeck_coefficient_by_axis_microvolt_per_K": {"best conducting": {"600 K": 182, "900 K": 35}, "second": {"600 K": -403, "900 K": -225}, "third": {"600 K": -734, "900 K": -469}}, "undoped_conductivity_over_relaxation_time_1e18_per_ohm_m_s": {"600 K": 0.00083, "900 K": 0.036}, "undoped_conductivity_over_relaxation_time_by_axis_1e18_per_ohm_m_s": {"best conducting": {"600 K": 0.0012, "900 K": 0.052}, "second": {"600 K": 0.0011, "900 K": 0.044}, "third": {"600 K": 0.00028, "900 K": 0.011}}, "undoped_carriers_of_each_sign_per_cm3": {"600 K": 1.1e+16, "900 K": 5.6e+17}, "fermi_level_above_the_conduction_band_bottom_eV": {"300 K": [-0.06, 0.0, 0.11, 0.27], "600 K": [-0.2, -0.08, 0.06, 0.25], "900 K": [-0.36, -0.2, -0.01, 0.21]}, "conductivity_mass_in_electron_masses": {"300 K": [0.52, 0.53, 0.59, 0.74], "600 K": [0.61, 0.62, 0.65, 0.81], "900 K": [0.74, 0.74, 0.77, 0.92]}, "seebeck_mass_in_electron_masses": {"300 K": [0.63, 0.64, 0.99, 2.2], "600 K": [1.1, 1.1, 1.4, 2.0], "900 K": [1.5, 1.5, 1.6, 1.8]}, "highest_power_factor_over_relaxation_time_1e10_W_per_m_K2_s": {"300 K": 18, "600 K": 43, "900 K": 61}, "doping_at_that_power_factor_per_cm3": {"300 K": 6e+20, "600 K": 7e+20, "900 K": 8e+20}, "seebeck_coefficient_at_that_power_factor_microvolt_per_K": {"300 K": -84, "600 K": -133, "900 K": -158}, "with_a_coefficient_of_at_least_100_microvolt_per_K": {"highest_power_factor_over_relaxation_time_1e10_W_per_m_K2_s": {"300 K": 17}, "doping_at_that_power_factor_per_cm3": {"300 K": 4e+20}, "seebeck_coefficient_at_that_power_factor_microvolt_per_K": {"300 K": -100}}, "gap_of_these_bands_eV": 0.96}, "structure": {"cell": {"a": 4.359, "b": 12.88, "c": 7.904, "beta": 93.62}, "sites": [["La", "4e", 0.1724, 0.1876, 0.0402], ["Si", "4e", 0.4724, 0.5542, 0.82], ["P", "4e", 0.1601, 0.058, 0.4555], ["P", "4e", 0.3213, 0.7099, 0.7429], ["P", "4e", 0.3321, 0.526, 0.3986]], "relaxed_in": "r²SCAN", "starting_structure": "a calculated one from the Open Quantum Materials Database"}, "ground_state": {"method": "r²SCAN", "program": "dft", "energy_above_hull_meV_per_atom": 5, "magnetic_order": "none"}, "notes_on_the_results": {"notes": ["The undoped crystal's own electrons and holes change the coefficient by 10 μV/K or more up to 10¹⁸ per cm³ at 900 K, and the second set's often at heavier doping and lower temperature too. Those values hang on the gap, and on giving electrons and holes the same relaxation time. r²SCAN usually makes a gap too narrow. HSE06 gives these bands a gap of 1.27 eV.", "The bands have a gap of 0.96 eV, against a gap of 0.96 eV without spin–orbit coupling. r²SCAN puts empty f bands too low and filled ones too high, so these results would be unreliable if the narrow f bands of La lay near a band edge, which this calculation doesn't tell.", "The sums count the calculated bands' states within 1.2 eV of the band edges, with BoltzTraP2's limit on the Fermi function's argument (fd._FD_XMAX) set to 60. For the second set, our script finds the mean squared velocity at each energy in bins of 0.005 meV, on up to eight randomly shifted k-meshes.", "BoltzTraP2 interpolated the bands from 798 k-points that symmetry leaves distinct, and misses further points near the edges by about 1 meV. The crystal's lattice planes lie up to 12.9 Å apart, so each k-point near a band edge was put on a line of 12 across the zone, at right angles to those planes. As a check, the sums were repeated with lines of half as many, and with a Fourier series that is smoother from one line to the next, each time with other random shifts. That changes the given tables of Seebeck coefficients and conductivities by 4% or less, with a coefficient's size taken as at least 86 μV/K and at most 500.", "The undoped values hang on the gap, and the coefficient above all on the assumption that electrons and holes have the same relaxation time. At 600 K they hold only for a perfect crystal, since a real one's defects can outnumber so few carriers. At 300 K so few carriers cross the gap that they aren't given.", "The highest power factor is sought among the dopings of 10¹⁷ to 10²¹ per cm³ that give the coefficient the carriers' own sign, and leave the Fermi level within 0.5 eV of the gap. At 300 K its coefficient is under 100 μV/K in size, so the carriers' own conduction of heat would leave a poor thermoelectric.", "The remaining notes are on the crystal's structure and ground state.", "The crystal lies 5 meV per atom above another structure of this formula, one from the Materials Project in space group Pna2_1.", "At its size, the gap in r²SCAN is typically 20 to 40% too narrow, by our tests, and can be under half the real one."]}, "run_times": {"this_property": ["r²SCAN+SOC single point with band energies, 5 runs (20 atoms, 48 k-points): from 53 s (bands at 38 k-points) to 4.6 min (bands at 169 k-points) on 16 vCPUs, summing to 16 min.", "BoltzTraP2, band interpolation and Boltzmann transport, 3 runs (20 atoms, 16 bands): from 15 s to 17 s (both of those: 798 irreducible k-points) on 4 vCPUs (AMD EPYC), summing to 47 s.", "Together these used 4.4 vCPU-hours."]}}